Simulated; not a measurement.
{"formula": "Sc2NiAl8", "space_group": "P4/mmm", "property": "plasma frequency and Fermi velocity", "method": {"name": "r²SCAN", "program": "The DFT code and BoltzTraP2 26.3.1", "known_error": "In our tests on 28 metals, its plasma frequencies missed the measured ones by 13% in the median and were mostly too high, most of all in the magnets Fe and FeSn, at 1.7 and 2.6 times the measured."}, "notes": ["BoltzTraP2 interpolated the bands from 735 irreducible k-points. The sums over the Fermi surface are at 300 K, without spin–orbit coupling. The plasma frequency is Drude's, unscreened. All electrons are taken to have one mean free path λ, which isn't calculated. Correlations that make electrons heavier are left out."], "structure": {"cell": {"a": 4.111, "c": 10.694}, "sites": [["Sc", "2g", 0, 0, 0.311], ["Ni", "1a", 0, 0, 0], ["Al", "2e", 0, 0.5, 0.5], ["Al", "2h", 0.5, 0.5, 0.3071], ["Al", "4i", 0, 0.5, 0.1233]], "relaxed_in": "r²SCAN", "starting_structure": "a calculated one from the Alexandria database"}, "values": {"plasma_frequency_eV": 4.83, "rms_fermi_velocity_1e5_m_per_s": 7.21, "resistivity_times_mean_free_path_1e-16_ohm_m2": 15.9, "lowest_plasma_frequency_eV": 3.03, "highest_plasma_frequency_eV": 5.52, "resistivity_times_mean_free_path_along_best_axis_1e-16_ohm_m2": 12.6, "resistivity_times_mean_free_path_along_worst_axis_1e-16_ohm_m2": 33.4}, "ground_state": {"method": "r²SCAN", "program": "dft", "energy_above_hull_meV_per_atom": 4, "magnetic_order": "none"}, "notes_on_the_results": {"notes": ["The plasma frequency is 5.52 eV in the ab plane and 3.03 along c, with a root mean square of 4.83. On their own k-mesh, these sums have 0.28 states per eV and atom at the Fermi level.", "The resistivity times λ is 12.6 × 10⁻¹⁶ Ω m² in the ab plane and 33.4 along c, with a harmonic mean of 15.9."]}, "run_times": {"this_property": ["r²SCAN single point with band energies (11 atoms, 256 k-points, bands at 50 k-points): 14 s on 4 vCPUs (AMD EPYC).", "r²SCAN single point with band energies, 6 runs (11 atoms, 256 k-points): from 7 s (bands at 126 k-points) to 19 s (bands at 735 k-points) on 16 vCPUs (AMD EPYC), summing to 80 s.", "BoltzTraP2, band interpolation and Boltzmann transport, 4 runs (11 atoms, 6 bands): from 6 s (50 irreducible k-points) to 11 s (735 irreducible k-points) on 4 vCPUs (AMD EPYC), summing to 31 s.", "Together these used 24 vCPU-minutes."]}}